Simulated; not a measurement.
{"formula": "Sr2SnO4", "space_group": "P4_2/ncm", "property": "electric field gradients and quadrupole couplings", "method": {"name": "r²SCAN", "program": "dft", "known_error": "In our tests on 74 crystals, 83 quadrupole couplings of various elements lay typically 10% from the measured ones, and within 25% four times in five, though small ones can be far off."}, "notes": ["The gradients are for atoms at rest. Vzz is the tensor's principal value of largest size. A coupling is the size of eQVzz/h, for the isotope's tabulated quadrupole moment Q (Stone, IAEA, INDC(NDS)-0833, 2021). A site's number counts its element's sites in the structure's order.", "Spin–orbit coupling is left out, which can move the gradients at and beside Sn. In our tests it moved some heavy elements' by next to nothing, and Bi's in Bi₂Se₃ by over half.", "The remaining notes are on the crystal's structure and ground state.", "The gap in r²SCAN is typically 20 to 30% too narrow, by our tests."], "values": {"sites": {"Sr": {"Vzz_1e21_V_per_m2": -5.03, "asymmetry": 0.46, "isotope": "87Sr", "quadrupole_coupling_size_MHz": 37.1, "highest_NQR_line_MHz": 6.07}, "Sn": {"Vzz_1e21_V_per_m2": -7.74, "asymmetry": 0.21}, "O1": {"Vzz_1e21_V_per_m2": 8.34, "asymmetry": 0.15, "Vzz_axis": "at right angles to c (towards a neighbouring Sn)", "isotope": "17O", "quadrupole_coupling_size_MHz": 5.16, "highest_NQR_line_MHz": 1.54}, "O2": {"Vzz_1e21_V_per_m2": 8.19, "asymmetry": 0.08, "Vzz_axis": "at right angles to c (towards a neighbouring Sn)", "isotope": "17O", "quadrupole_coupling_size_MHz": 5.07, "highest_NQR_line_MHz": 1.52}, "O3": {"Vzz_1e21_V_per_m2": 5.13, "asymmetry": 0.12, "Vzz_axis": "towards a neighbouring Sn", "isotope": "17O", "quadrupole_coupling_size_MHz": 3.17, "highest_NQR_line_MHz": 0.95}}}, "structure": {"origin_choice": 2, "cell": {"a": 5.772, "c": 12.501}, "sites": [["Sr", "8i", 0.0117, 0.0117, 0.1468], ["Sn", "4c", 0, 0, 0.5], ["O", "4a", 0.75, 0.25, 0], ["O", "4e", 0.25, 0.25, 0.4752], ["O", "8i", 0.0365, 0.0365, 0.6628]], "relaxed_in": "r²SCAN", "starting_structure": "a calculated one from the Materials Project"}, "ground_state": {"method": "r²SCAN", "program": "dft", "energy_above_hull_meV_per_atom": 0, "magnetic_order": "none"}, "notes_on_the_results": {"notes": ["By Löwdin's projections, O1's p orbital along the axis of Vzz holds 1.55 electrons, and the two across it 1.77 each on average; O2's p orbital along the axis of Vzz holds 1.55 electrons, and the two across it 1.77 each on average; O3's p orbital along the axis of Vzz holds 1.58 electrons, and the two across it 1.73 each on average. These counts move charge from anions to cations, so they compare only between sites with like neighbours, and to about 0.03 electron. They can explain a change of tens of percent in a gradient, but no smaller one."]}, "run_times": {"this_property": ["r²SCAN single point with electric field gradients (28 atoms, 100 k-points): 12 s on 4 vCPUs (AMD EPYC).", "r²SCAN single point (28 atoms, 100 k-points): 48 s on 4 vCPUs (AMD EPYC).", "Together these used 4.0 vCPU-minutes."]}}